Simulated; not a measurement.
{"formula": "Sc3CoIn3Ge2", "space_group": "P-62m", "property": "electric field gradients and quadrupole couplings", "method": {"name": "r²SCAN", "program": "dft", "known_error": "In our tests on 74 crystals, none a known magnet or with a U, 83 quadrupole couplings lay typically 10% from the measured ones, but small ones can be far off, and in four salts with nearly degenerate d orbitals Fe's Mössbauer splittings were mostly 1.6 to 3 times too large."}, "notes": ["The gradients are for atoms at rest. Vzz is the tensor's principal value of largest size. A coupling is the size of eQVzz/h, for the isotope's tabulated quadrupole moment Q (Stone, IAEA, INDC(NDS)-0833, 2021).", "Spin–orbit coupling is left out, which can move the gradients at and beside In. In our tests it moved some heavy elements' by next to nothing, and Bi's in Bi₂Se₃ by over half.", "The gradients are those of the magnetic state, whose order, uneven filling of the orbitals or slight distortion can give a site a gradient or an asymmetry that the structure's symmetry forbids. Where it makes a site's atoms differ, the largest is given. An NQR line leaves out the hyperfine field of that order, which would split it.", "The remaining notes are on the crystal's structure and ground state.", "r²SCAN puts the magnetic metals Cr, Fe and Co too low in energy beside many of their compounds, so one that has been made can seem unstable, most of all where that element is among its competing phases."], "caution": "Some of these results are doubtful; see the notes after them.", "values": {"sites": {"Sc": {"Vzz_1e21_V_per_m2": -0.72, "asymmetry": 0.72, "isotope": "45Sc", "quadrupole_coupling_size_MHz": 3.84, "highest_NQR_line_MHz": 0.777}, "Co": {"Vzz_1e21_V_per_m2": 3.0, "asymmetry": 0.0, "isotope": "59Co", "quadrupole_coupling_size_MHz": 30.5, "highest_NQR_line_MHz": 6.53}, "In": {"Vzz_1e21_V_per_m2": -13.0, "asymmetry": 0.22, "Vzz_axis": "along c", "isotope": "115In", "quadrupole_coupling_size_MHz": 242, "highest_NQR_line_MHz": 40.2}, "Ge": {"Vzz_1e21_V_per_m2": -7.65, "asymmetry": 0.0, "isotope": "73Ge", "quadrupole_coupling_size_MHz": 36.2, "highest_NQR_line_MHz": 6.04}}}, "structure": {"cell": {"a": 7.049, "c": 4.029}, "sites": [["Sc", "3f", 0.397, 0, 0], ["Co", "1a", 0, 0, 0], ["In", "3g", 0.755, 0, 0.5], ["Ge", "2d", "1/3", "2/3", 0.5]], "relaxed_in": "r²SCAN", "starting_structure": "a calculated one from the Alexandria database"}, "ground_state": {"method": "r²SCAN", "program": "dft", "energy_above_hull_meV_per_atom": 76, "magnetic_order": "antiferromagnetic"}, "notes_on_the_results": {"notes": ["By Löwdin's projections, In's p orbital along the axis of Vzz holds 0.98 electrons, and the two across it 0.71 each on average. These counts move charge from anions to cations, so they compare only between sites with like neighbours, and to about 0.03 electron. In our tests such counts followed large changes of a gradient, but not always those of about 10%.", "At Sc, Co and Ge, a coarser mesh of k-points may change the gradient by up to a quarter, or by 0.04 × 10²¹ V/m² where it is small.", "The remaining notes are on the crystal's structure and ground state.", "Only some starts reach its moments, and DFT often gives such a metal moments that the real one lacks, so this one's may not be real."]}, "run_times": {"this_property": ["r²SCAN single point with electric field gradients, 2 runs (18 atoms, spin-polarised): 67 s (294 k-points) and 89 s (648 k-points) on 16 vCPUs (Intel Xeon).", "r²SCAN single point (18 atoms, 294 k-points, spin-polarised): 1.9 min on 16 vCPUs (Intel Xeon).", "Together these used 72 vCPU-minutes."]}}